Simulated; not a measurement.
{"formula": "MgVO3", "space_group": "Cmcm", "property": "orbital make-up of the electronic states", "method": {"name": "r²SCAN+U (U = 1 eV on V), with Löwdin's projections of the states", "program": "our DFT code", "known_error": "In our tests on eleven compounds of Cr to Ni, VASP's U, which acts on other orbitals than our DFT code's, gave the d states 1 to 9 points more of the valence edge, in one made the lowest empty state another band's, and moved the d states' centre up by up to 0.4 eV and the anion's p down by up to 0.6 in the five where those were compared, while another choice of orbitals often changes a share by 10 to 60% of itself."}, "notes": ["Our DFT code projects the states on free atoms' orbitals, made orthogonal by Löwdin's method, and our own script averages over energy, so counts and shares are approximate.", "A shell's centre is the mean energy of the middle 80% of its filled states, over all its element's atoms, and its marks are the means around their 10% and 90% points. Its count includes its share of the bonds, so a formally empty shell has one too.", "What a shell has below the lowest energy that is counted, as in the 2s bands of N, O and F, is left out, so its count can be short.", "Energies are from the valence-band top, and states are counted down to −12 eV. A shell may have gaps between its marks, so its centre is a mean and needn't be a level. Weight in a distant band can pull a mark far out, and the centre too.", "The U lowers the filled states of the shell that it acts on and raises the empty ones, so these figures depend on its size.", "The shares of the highest filled and the lowest empty state are means over any states that are degenerate with them. Those within 0.3 eV can differ, since a flatter band nearby can outweigh that state.", "The rest of the states lies in shells that aren't named, such as most elements' outer s, or in no orbital, as between the atoms. Most metals' empty p shells aren't projected on, so their neighbours' counts and shares take in part of that weight.", "The remaining notes are on the crystal's structure and ground state.", "r²SCAN+U can choose the wrong magnetic order, or give one to a crystal that really has none.", "A U can give moments to a compound with one d electron that really has none, as it does the metal SrVO₃, and VO₂, whose ions really pair."], "caution": "The crystal's structure or ground state is in some doubt; see the notes after the results.", "values": {"filled_shells": {"V 3d": {"electrons_per_atom": 3.0, "centre_eV": -3.44, "lower_mark_eV": -5.7, "upper_mark_eV": 0.0}, "O 2p": {"electrons_per_atom": 5.1, "centre_eV": -3.88, "lower_mark_eV": -5.6, "upper_mark_eV": -2.4}}, "shares_within_0.3_eV_of_the_valence_band_top_percent": {"V 3d": 81, "O 2p": 17, "the rest": 2}, "shares_within_0.3_eV_of_the_conduction_band_bottom_percent": {"V 3d": 69, "O 2p": 24, "the rest": 6}, "shares_of_the_highest_filled_state_percent": {"V 3d": 84, "O 2p": 14, "the rest": 2}, "shares_of_the_lowest_empty_state_percent": {"V 3d": 71, "O 2p": 19, "the rest": 9}}, "structure": {"cell": {"a": 5.258, "b": 10.106, "c": 5.228}, "sites": [["Mg", "4c", 0, 0.0744, 0.25], ["V", "4c", 0, 0.4294, 0.25], ["O", "4c", 0, 0.2662, 0.25], ["O", "8e", 0.2623, 0, 0]], "relaxed_in": "r²SCAN+U (U = 1 eV on V)", "starting_structure": "a calculated one from the Materials Project"}, "ground_state": {"method": "r²SCAN+U", "program": "our DFT code", "energy_above_hull_meV_per_atom": 0, "magnetic_order": "antiferromagnetic", "kind_of_order_is_decided_in_this_method": false}, "notes_on_the_results": {"notes": ["The remaining notes are on the crystal's structure and ground state.", "The magnetic order is undecided, since the lowest states are too close to rank with confidence.", "The gap depends on the order: in r²SCAN+U and on the same k-points, another state, with a net moment of 1.0 μB per formula unit, has a gap that is 0.14 eV narrower.", "The electrons with a U may settle in several states, and this is the lowest that a search found in this cell."]}, "run_times": {"this_property": ["Our DFT code, r²SCAN+U single point with density of states (20 atoms, 75 k-points, 660-point k-mesh for the density of states, spin-polarised): 65 s on 16 vCPUs (AMD EPYC)."]}}